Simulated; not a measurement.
{"formula": "Y2Rh2Ga", "space_group": "C2/c", "property": "relaxed structure and formation energy", "method": {"name": "r²SCAN", "program": "dft", "known_error": "On alloys and other crystals with few anions or none in our tests, it missed measured formation enthalpies by 0.05 eV per atom and volumes by 1.5% on average. Its competing phases and elements may have used any of our builds. Put on one zero, their energies agreed within 0.13 meV per atom in nine of ten, but about one magnetic run in fifty ended in another state."}, "notes": ["A learned potential took the relaxation's first steps, and DFT finished it. No distortion of lower symmetry was looked for, except any that an order of spins or orbitals brings, so the crystal may be unstable against one.", "The hull is built from a list of measured and predicted phases of these elements, in the same method. Most of those were relaxed by a learned potential and then loosely by DFT, which in a few left the potential's cell as it was.", "In our tests the cohesive energies of 22 transition metals missed by 0.4 eV per atom on average, and a compound carries its elements' errors in proportion.", "The states at the Fermi level are averaged over about 0.1 eV.", "The formation energy is relative to hcp Y (ferromagnetic in r²SCAN, unlike the real metal; the moments lower that metal by about 40 meV per Y atom), fcc Rh and α-Ga."], "structure": {"cell": {"a": 10.084, "b": 5.403, "c": 7.574, "beta": 104.52}, "sites": [["Y", "8f", 0.1462, 0.1498, 0.149], ["Rh", "8f", 0.1321, 0.3619, 0.5062], ["Ga", "4e", 0, 0.6442, 0.25]], "relaxed_in": "r²SCAN", "before_relaxation": {"source": "a calculated one from the Alexandria database", "space_group": "C2/c", "cell": {"a": 10.132, "b": 5.446, "c": 7.631, "beta": 104.93}, "sites": [["Y", "8f", 0.1465, 0.1475, 0.1488], ["Rh", "8f", 0.1322, 0.3616, 0.5063], ["Ga", "4e", 0, 0.6467, 0.25]]}}, "values": {"formation_energy_eV_per_atom": -0.917, "energy_above_hull_meV_per_atom": 6, "cohesive_energy_eV_per_atom": 5.31, "band_gap_eV": 0.0, "states_at_fermi_level_per_eV_per_atom": 0.46, "unenhanced_sommerfeld_coefficient_mJ_per_K2_per_mol_of_atoms": 1.08, "density_g_per_cm3": 7.54, "volume_Å3_per_atom": 19.97, "magnetic_order": "none", "dimensions_of_bonding": 3, "is_polar": false, "nearest_neighbours_Å": {"Rh–Ga": 2.53, "Y–Rh": 2.84}, "neighbours": {"Y": "6 Rh at 2.84 to 3.18 Å, 4 Ga at 3.21 to 3.46 Å and 5 Y (2 at 3.52, 2 at 3.61 and 1 at 3.65 Å)", "Rh": "2 Ga at 2.53 and 2.56 Å, 2 Rh at 2.69 and 3.03 Å and 6 Y at 2.84 to 3.18 Å", "Ga": "4 Rh (2 at 2.53 and 2 at 2.56 Å) and 8 Y at 3.21 to 3.46 Å [distorted icosahedron]"}, "lowest_mixture_of_other_formulas": [{"formula": "YRhGa", "space_group": "Pnma", "share_of_atoms": 0.6, "formation_energy_eV_per_atom": -0.943, "structure_is_from": "the Materials Project"}, {"formula": "YRh", "space_group": "Pm-3m", "share_of_atoms": 0.4, "formation_energy_eV_per_atom": -0.874, "structure_is_from": "the Materials Project"}], "energy_above_that_mixture_meV_per_atom": -2}, "notes_on_the_results": {"notes": ["The crystal lies 6 meV per atom above another structure of this formula, one built by analogy with a form of Y₂Co₂Ga, in space group Immm. That structure has a formation energy of −0.923 eV per atom and 20.0 Å³ per atom, and is listed with 5 atoms in its primitive cell. On its own mesh of k-points, that structure's gap is zero in r²SCAN.", "No lower state came from starting with parallel or opposed spins."]}, "run_times": {"relaxation_and_ground_state": ["The learned potential PET-MAD, first guess at the structure, which DFT may not use (10 atoms): 8 s on 4 vCPUs (Intel Xeon).", "r²SCAN single point, 3 runs (10 atoms): from 14 s (192 k-points, light settings) to 17 s (64 k-points, spin-polarised) on 4 vCPUs (AMD EPYC), summing to 47 s.", "r²SCAN single point, 9 runs: from 8 s (10 atoms, 192 k-points, spin-polarised, light settings) to 42 s (20 atoms, 96 k-points, spin-polarised, light settings) on 16 vCPUs, summing to 2.6 min.", "r²SCAN relaxation (10 atoms, 200 k-points, 6 steps): 14 s on 16 vCPUs (AMD EPYC).", "r²SCAN single point with band energies (10 atoms, 240 k-points, bands at 320 k-points): 14 s on 16 vCPUs (AMD EPYC).", "Together these used 53 vCPU-minutes."]}}